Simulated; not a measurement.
{"film": "amorphous In–Ga–Zn oxide (In:Ga:Zn = 10:1:1)", "defect": "one or two trapped holes", "method": "Plane-wave PAW DFT in our DFT code, at the one k-point (¼, ¼, ¼) and at the film's own fixed lattice. r²SCAN found the structures, with the middle of a smooth cutoff at 330 eV in the searches and then at 540 eV. HSE06, DD-PBE0 and HISS are single points at those structures, at 510 eV. DD-PBE0 has 1/ε∞ = 0.25 of exact exchange, by the film's calculated ε∞, and HISS is a double range-separated hybrid. An even number of electrons was relaxed without spin, and then tested for a lower magnetic state in r²SCAN, but not in the hybrids. \"HSE06, relaxed\" is no single point, but has each structure converged again in HSE06. At each charge DFT relaxed starting structures about the site. Where a first round of those gave a form of the wanted sort, with an even number of electrons, a learned potential proposed more. The lowest form of that sort was taken, which needn't be the lowest in the cell. Where hops were searched, it then settled, step by step, into any lower minimum that it reaches with its charge kept, either over less than 0.2 eV or, if that minimum is no hop away, by a way no higher than its lowest hop. The film wasn't annealed about it. No atom comes or goes, and charge 0 is the perfect film. At +2 two O are bonded, as a peroxide. The first starts lay within about 3.5 Å of the chosen O, and were followed wherever they relaxed to. At +1 one hole is trapped, within 4.2 Å of the chosen O, and may lie on other atoms. A single hole counts as trapped if two atoms have at least 0.45 of its spin in r²SCAN, by Hirshfeld's moments. r²SCAN tends to spread a hole, and to distort the film too little about it. It may find none where a hybrid would, and the hybrids' single points may bind one too weakly. That, or a missed form, would make the correlation energy U too low. So a hole was also relaxed in HSE06 directly, with the metals pushed back from one O near the defect, and the spin set there. It began from r²SCAN's lowest minimum, or from the form with no hole, and r²SCAN's starts may include its result. In \"HSE06, relaxed\", levels and comparisons between sites take the lower of the two forms, unless that hole went over 4.2 Å away. Where it's over 0.1 eV the lower, those comparisons leave out the other methods' values that involve this charge, as a film's means always do. They leave out those values in every method where HSE06's hole didn't stay at the defect, and r²SCAN's lies over 0.2 eV above one that spread or went elsewhere. A formation energy has the Fermi level at the same method's conduction edge and has Kumagai and Oba's correction for a charge's images. A level (q/q′) is the Fermi level at which those charges' lowest forms tie. Unless they say otherwise, levels are counted from the same method's conduction edge in the perfect cell, with its atoms at rest, so a positive one is in the band. The valence edge is that cell's highest filled level, and a level under it means that the holes would rather be in the band. Two charges' forms may lie at different places, and what is calculated from both then includes the energy of that move. A site that has no such form, as one that traps nothing, has no value. Two sites that lead to one form count once. Each quantity is over the sites that have it in all the methods shown, if there are at least four, and a method that lacks over a fifth of its sites isn't shown. Any groups are by the metals about the defect's anion, or for a level or a filling about the O that was taken out.", "film's_making": "The film is modelled by 7 cubic, periodic and stoichiometric cells of 177 atoms, with no surface and no hydrogen of their own. A learned potential cooled each from a melt, at 30 K/ps from 1,900 to 700 K, at no pressure. Most compositions were cooled more slowly, but those like this one then tend to crystallise. 1 more of this film's cells was dropped for beginning to crystallise. r²SCAN relaxed the cells to zero pressure, though a cube keeps a shear stress of about 1 GPa, and aged them: it put a vacancy (neutral, and +2) or a proton at each O, or a hydride beside each metal atom, relaxed, undid that and relaxed again, and kept any form that was over 0.04 eV lower with no O–O or metal–metal bond. A wider search can still find lower ones. A sputtered or ALD film isn't made so, and its structure may differ.", "known_errors": {"levels": "At 30 sites of ten such defects in three compositions, r²SCAN's search was repeated with up to twice the starts and other random shakes. Of their 55 forms, 51 kept their energy within 0.05 eV. The other four differed by 0.3 to 0.5 eV (20 to 35% of r²SCAN's mean gap), two each way, so a search can miss a lower form. In cells four times as large, relaxed again in r²SCAN at the lower cutoff and with no new search, 55 formation energies moved by 0.13 eV, and 39 levels by 0.12 (root mean squares; both about 9% of that gap). Those of charged added O, of two holes and of two trapped electrons moved by up to 0.5. One lone hole spread further there. At the same structures, 16 r²SCAN levels differed in VASP by 0.04 eV, and 47 formation energies by 0.08 (root mean squares; 3 and 6% of that gap). From each method's conduction edge, 27 two-electron levels of added O, and of N, F or Cl in an O's place, lay on average 0.60 eV higher in r²SCAN than in the RPA with G₀W₀'s edge, and 0.42 higher in HSE06 (20 and 14% of G₀W₀'s gap). DD-PBE0's and HISS's differed from the RPA's by 2 and 4% of it (root mean squares)."}, "lab_check": {"levels": "No energy or level of this defect in an amorphous film was compared with a measurement, so those and their trends with composition are unchecked. We found no sound measured energy of a peroxide of In, Ga or Zn. In crystals, the enthalpies of making Li₂O₂, SrO₂ and BaO₂ from their metals' oxides and O₂ were compared with measured ones, at 298 K and with r²SCAN's harmonic modes. HSE06's were too high by 0.29 eV for each added O (a root mean square; 49% of their size), which misses our bar of 0.2 eV, DD-PBE0's by 49%, HISS's by 41% and r²SCAN's by 27%. HSE06's changes between metals were off by 17% of the measured changes, within our bar of 50%. In crystalline β-Ga₂O₃ a spin resonance is put down to a hole that traps itself on one O, though that is disputed. r²SCAN's search found none there, which is a miss. HSE06's direct relaxation was added after that, and so doesn't count, but traps one, with its level 0.14 eV (3% of the gap) over the valence edge. HSE06's gap of amorphous InGaZnO₄ is 21% under measured ones, and DD-PBE0's and HISS's are 8 to 9% over."}, "density_g/cm³": 6.57, "sites": "7 in 7 cells, each an O that was chosen for having the largest share of its cell's highest filled level in r²SCAN", "of_which_are_in_a_lower_form_of_their_cell,_to_which_the_defect_led,_and_needn't_be_typical": 1, "mean_gap_eV": {"r²SCAN": 1.03, "HSE06": 2.06, "DD-PBE0": 2.74, "HISS": 2.96, "HSE06, relaxed": 2.13}, "sites_with_a_form_from_r²SCAN's_search,_by_charge": {"+2": 7, "+1": 5}, "the level (+2/0) from the conduction edge, in eV": {"sites": 7, "mean": {"r²SCAN": -1.03, "HSE06": -1.14, "DD-PBE0": -1.44, "HISS": -1.59, "HSE06, relaxed": -1.17}, "standard_deviation": {"r²SCAN": 0.14, "HSE06": 0.13, "DD-PBE0": 0.13, "HISS": 0.13, "HSE06, relaxed": 0.13}, "least": {"r²SCAN": -1.21, "HSE06": -1.31, "DD-PBE0": -1.61, "HISS": -1.74, "HSE06, relaxed": -1.34}, "most": {"r²SCAN": -0.83, "HSE06": -0.93, "DD-PBE0": -1.23, "HISS": -1.35, "HSE06, relaxed": -0.98}}, "the level (+2/+1) from the conduction edge, in eV": {"sites": 7, "mean": {"HSE06, relaxed": -0.79}, "standard_deviation": {"HSE06, relaxed": 0.13}, "least": {"HSE06, relaxed": -0.96}, "most": {"HSE06, relaxed": -0.6}}, "the level (+1/0) from the conduction edge, in eV": {"sites": 7, "mean": {"HSE06, relaxed": -1.55}, "standard_deviation": {"HSE06, relaxed": 0.16}, "least": {"HSE06, relaxed": -1.84}, "most": {"HSE06, relaxed": -1.36}}, "the level (+2/0) over the valence edge, in eV": {"sites": 7, "mean": {"r²SCAN": 0.0, "HSE06": 0.92, "DD-PBE0": 1.3, "HISS": 1.37, "HSE06, relaxed": 0.96}, "standard_deviation": {"r²SCAN": 0.12, "HSE06": 0.09, "DD-PBE0": 0.09, "HISS": 0.08, "HSE06, relaxed": 0.09}, "least": {"r²SCAN": -0.18, "HSE06": 0.77, "DD-PBE0": 1.15, "HISS": 1.24, "HSE06, relaxed": 0.8}, "most": {"r²SCAN": 0.14, "HSE06": 1.01, "DD-PBE0": 1.39, "HISS": 1.49, "HSE06, relaxed": 1.04}}, "the level (+2/+1) over the valence edge, in eV": {"sites": 7, "mean": {"HSE06, relaxed": 1.34}, "standard_deviation": {"HSE06, relaxed": 0.09}, "least": {"HSE06, relaxed": 1.22}, "most": {"HSE06, relaxed": 1.47}}, "the level (+1/0) over the valence edge, in eV": {"sites": 7, "mean": {"HSE06, relaxed": 0.58}, "standard_deviation": {"HSE06, relaxed": 0.14}, "least": {"HSE06, relaxed": 0.3}, "most": {"HSE06, relaxed": 0.75}}, "the correlation energy U, which is the second electron's level less the first's, in eV": {"sites": 7, "mean": {"HSE06, relaxed": -0.76}, "standard_deviation": {"HSE06, relaxed": 0.15}, "least": {"HSE06, relaxed": -1.0}, "most": {"HSE06, relaxed": -0.53}}, "the formation energy at charge +2, in eV": {"sites": 7, "mean": {"r²SCAN": 2.05, "HSE06": 2.28, "DD-PBE0": 2.89, "HISS": 3.18, "HSE06, relaxed": 2.34}, "standard_deviation": {"r²SCAN": 0.28, "HSE06": 0.26, "DD-PBE0": 0.26, "HISS": 0.27, "HSE06, relaxed": 0.25}, "least": {"r²SCAN": 1.65, "HSE06": 1.86, "DD-PBE0": 2.47, "HISS": 2.7, "HSE06, relaxed": 1.96}, "most": {"r²SCAN": 2.42, "HSE06": 2.61, "DD-PBE0": 3.22, "HISS": 3.48, "HSE06, relaxed": 2.68}}, "the formation energy at charge +1, in eV": {"sites": 7, "mean": {"HSE06, relaxed": 1.55}, "standard_deviation": {"HSE06, relaxed": 0.16}, "least": {"HSE06, relaxed": 1.36}, "most": {"HSE06, relaxed": 1.84}}}